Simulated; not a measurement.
{"formula": "GaSiAsTe", "space_group": "P3m1", "property": "effective masses", "method": {"name": "r²SCAN+rVV10 without spin–orbit coupling or phonons, as the bare bands' conductivity masses, averaged over each edge's carriers at 300 K", "program": "The DFT code and BoltzTraP2 26.3.1", "known_error": "In our tests against HSE06 with spin–orbit coupling, r²SCAN's mean masses were 8% off for the electrons of 12 semiconductors and 13% off for the holes of nine, which were mostly too light."}, "notes": ["A carrier's mass is the harmonic mean over directions.", "The distance to the next band is the least at one k-point, among the states within 0.1 eV of the edge.", "Spin–orbit coupling on its heavy atoms can change the masses markedly."], "caution": "The crystal's structure or ground state is in some doubt; see the notes after the results.", "structure": {"cell": {"a": 3.864, "c": 8.142}, "sites": [["Ga", "1a", 0, 0, 0], ["Si", "1a", 0, 0, 0.2915], ["As", "1b", "1/3", "2/3", 0.417], ["Te", "1c", "2/3", "1/3", 0.8356]], "relaxed_in": "r²SCAN+rVV10", "starting_structure": "a calculated one from the Alexandria database"}, "values": {"electron_mass_mₑ": 0.25, "electron_masses_by_direction_mₑ": {"in the ab plane": 0.22, "along c": 0.37}, "electron_density_of_states_mass_mₑ": 0.67, "effective_density_of_conduction_states_at_300_K_per_cm3": 1.4e+19, "conduction_bottom_at": "A", "distance_to_the_next_conduction_band_eV": 0.32, "hole_mass_mₑ": 0.27, "hole_masses_by_direction_mₑ": {"in the ab plane": 0.86, "along c": 0.11}, "hole_density_of_states_mass_mₑ": 0.42, "effective_density_of_valence_states_at_300_K_per_cm3": 6.8e+18, "valence_top_at": "A", "distance_to_the_next_valence_band_eV": 0.75}, "ground_state": {"method": "r²SCAN+rVV10", "program": "dft", "energy_above_hull_meV_per_atom": 93, "magnetic_order": "none"}, "notes_on_the_results": {"notes": ["The remaining notes are on the crystal's structure and ground state.", "In r²SCAN+rVV10, a gap as narrow as this crystal's is often half the real one, or less."]}, "run_times": {"this_property": ["r²SCAN+rVV10 single point with band energies, 6 runs (4 atoms, 243 k-points): from 9 s (bands at 3 k-points) to 35 s (bands at 320 k-points) on 4 vCPUs (Intel Xeon), summing to 2.4 min.", "BoltzTraP2, band interpolation and Boltzmann transport (4 atoms, 3 bands, 536 irreducible k-points): 47 s on 4 vCPUs (AMD EPYC).", "Together these used 13 vCPU-minutes."]}}